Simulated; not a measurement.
{"formula": "Sr3Ag2Si4", "space_group": "C2/m", "property": "orbital make-up of the electronic states", "method": {"name": "r²SCAN, with Löwdin's projections of the states", "program": "our DFT code", "known_error": "In our tests on 61 crystals, our DFT code and VASP agreed within 0.05 eV on a centre and 1 point on a share nine times in ten, but another choice of orbitals often changes a share by 10 to 60% of itself, and typically moves a centre by 0.1 eV, or by 0.3 for an early metal's d and 0.7 for a metal's p."}, "notes": ["Our DFT code projects the states on free atoms' orbitals, made orthogonal by Löwdin's method, and our own script averages over energy, so counts and shares are approximate.", "A shell's centre is the mean energy of the middle 80% of its filled states, over all its element's atoms, and its marks are the means around their 10% and 90% points. Its count includes its share of the bonds, so a formally empty shell has one too.", "Energies are from the Fermi level, and states are counted down to −12 eV, or −17 for Si 3p. A shell may have gaps between its marks, so its centre is a mean and needn't be a level. Weight in a distant band can pull a mark far out, and the centre too.", "Densities of states are of both spins, and are converged to about 5%, except beside narrow peaks and in dips. Those at the Fermi level are averaged over about 0.1 eV, so beside a steep edge they take in its tail.", "The rest of the states lies in shells that aren't named, such as most elements' outer s, or in no orbital, as between the atoms. Most metals' empty p shells aren't projected on, so their neighbours' counts and shares take in part of that weight.", "The empty d shell of Sr is projected on for the shares, and not for the counts.", "The d shell of Sr is wide enough to take in part of the neighbours' states, so its weight at the Fermi level can be too high."], "values": {"filled_shells": {"Ag 4d": {"electrons_per_atom": 9.8, "centre_eV": -5.39, "lower_mark_eV": -6.1, "upper_mark_eV": -4.5}, "Si 3p": {"electrons_per_atom": 3.5, "centre_eV": -2.53, "lower_mark_eV": -6.2, "upper_mark_eV": -0.5}}, "states_at_the_fermi_level_per_eV_per_atom": 0.41, "mean_states_per_eV_per_atom_in_ranges_from_the_fermi_level": {"−1.5 to 0 eV": 0.44, "−0.3 to 0 eV": 0.39, "0 to 0.3 eV": 0.38, "0 to 1.5 eV": 0.35}, "shares_at_the_fermi_level_percent": {"Si 3p": 45, "Sr 4d": 40, "Ag 4d": 4, "the rest": 12}, "states_at_the_fermi_level_per_eV_per_atom_of_its_element": {"Sr 4d": 0.49, "Ag 4d": 0.071, "Si 3p": 0.41}}, "structure": {"cell": {"a": 11.978, "b": 4.182, "c": 8.845, "beta": 97.58}, "sites": [["Sr", "2a", 0, 0, 0], ["Sr", "4i", 0.3341, 0, 0.3322], ["Ag", "4i", 0.389, 0, 0.7225], ["Si", "4i", 0.0507, 0, 0.3976], ["Si", "4i", 0.2787, 0, 0.9441]], "relaxed_in": "r²SCAN", "starting_structure": "a calculated one from the Alexandria database"}, "ground_state": {"method": "r²SCAN", "program": "our DFT code", "energy_above_hull_meV_per_atom": 53, "magnetic_order": "none"}, "notes_on_the_results": {"notes": ["Within 1.5 eV of the Fermi level the density of states, per eV and atom and averaged over about 0.1 eV, is highest (0.64) at the lower end of that range. Within 1.5 eV of the Fermi level it is lowest (0.14) at +0.60 eV."]}, "run_times": {"this_property": ["Our DFT code, r²SCAN single point with density of states, 2 runs (9 atoms, 324 k-points, 2,312-point k-mesh for the density of states): 46 s each on 16 vCPUs (AMD EPYC).", "Of these, the runs added for the analysis of the shells (methods run: r²SCAN) used 12 vCPU-minutes.", "Of these, the runs added for the analysis of the Fermi level (methods run: r²SCAN) used 12 vCPU-minutes.", "A calculation may also rest on runs that weren't added for it."]}}